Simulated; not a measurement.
{"formula": "NaAs", "space_group": "P2_12_12_1", "property": "electronic permittivity and Born charges", "method": {"name": "HSE06 perturbation theory, with the ions held, on the structure from r²SCAN", "program": "dft", "known_error": "In our tests of HSE06 on 19 crystals without moments, the electronic permittivity was typically 2% from the measured one, and at worst 35% too low."}, "notes": ["The structure's stability wasn't tested in HSE06."], "caution": "Some of these results are doubtful; see the notes after them.", "structure": {"cell": {"a": 5.906, "b": 6.24, "c": 10.468}, "sites": [["Na", "4a", 0.1133, 0.1003, 0.4225], ["Na", "4a", 0.1534, 0.3386, 0.7937], ["As", "4a", 0.1153, 0.5379, 0.5392], ["As", "4a", 0.1536, 0.1699, 0.1268]], "relaxed_in": "r²SCAN", "starting_structure": "a calculated one from the Materials Project"}, "values": {"electronic_permittivity": null, "refractive_index": null, "principal_refractive_indices": null, "birefringence": null, "reflectance_below_the_gap": null, "electronic_polarisability_Å3_per_formula_unit": null, "electronic_permittivity_tensor": null, "born_charges_e": null}, "ground_state": {"method": "r²SCAN", "program": "dft", "energy_above_hull_meV_per_atom": 0, "magnetic_order": "none"}, "notes_on_the_results": {"notes": ["Those differ slightly, which adds to the error of any difference between the runs, and can by itself fail a check.", "The numbers that follow are only as calculated, and are too unsure to count as results. The response to a field didn't converge with the k-points of our usual mesh, and no finer one was run.", "Electronic permittivity ε∞, with the ions held: 9.50 along a, 6.68 along b and 6.73 along c, with a mean of 7.63. Well below the gap and above the vibrations, the mean gives a refractive index of 2.763, and the birefringence is 0.498.", "Born charges in e, as means over directions: Na1 +1.19 (principal values +0.98, +1.18 and +1.43), Na2 +1.18 (principal values +0.83, +1.26 and +1.43), As1 −1.23 (principal values −1.53, −1.45 and −0.72), As2 −1.14 (principal values −1.55, −1.29 and −0.57).", "Where the gap without exact exchange is narrow or closed, as it is here, HSE06's electronic permittivity can be far off.", "The remaining notes are on the crystal's structure and ground state.", "At its size, the gap in r²SCAN is typically 20 to 40% too narrow, by our tests, and can be under half the real one."]}, "run_times": {"this_property": ["HSE06 single point (16 atoms, 24 k-points): 32 s on 16 vCPUs (Intel Xeon).", "HSE06 DFPT permittivity and Born charges with their ground state (16 atoms, 24 k-points): 20 min on 32 vCPUs (Intel Xeon).", "r²SCAN DFPT permittivity and Born charges with their ground state (16 atoms, 24 k-points): 2.8 min on 16 vCPUs (Intel Xeon).", "r²SCAN DFPT permittivity and Born charges with their ground state (16 atoms, 72 k-points, further k-points of its own for the field's response): 2.0 min on 16 vCPUs (Intel Xeon).", "Together these used 12 vCPU-hours."]}}